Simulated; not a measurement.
{"formula": "SiAsS3", "space_group": "C2/m", "property": "phonon spectrum", "method": {"name": "harmonic phonons by finite displacements in r²SCAN+rVV10", "program": "Our DFT code for the forces and phonopy 4.13 for the interpolation, with our own scripts for the force constants and sums", "known_error": "In our tests of r²SCAN, 11 of 136 crystals with a measured structure had an imaginary mode, and in 7 crystals whose lowest mode was at 20i to 73i cm⁻¹, VASP's lay within 9 cm⁻¹ of it."}, "notes": ["The force constants are from frozen waves at 6 distinct wavevectors, on a superlattice that is at least 6 Å across.", "The LO–TO splitting is from Born charges and ε∞ found by perturbation theory in our DFT code with r²SCAN.", "The zone's boundary is listed only where a wave doubles the cell.", "The dispersion's lines are in the reciprocal axes of the conventional cell, and run from Γ up to the wave that doubles the primitive cell. A point with * is interpolated, which is least sure for the lowest branches, and can make a real mode imaginary. At ζ = 0 the longitudinal modes have their shift for that direction. On a superlattice under 10 Å across, a low mode with * can be off by half or more, as one was in our test of HfVGe.", "A negative frequency is an imaginary one.", "Wavevectors q are in the reciprocal axes of the conventional cell.", "The remaining notes are on the crystal's structure and ground state.", "The gap in r²SCAN+rVV10 is typically 20 to 30% too narrow, by our tests."], "caution": "Some of these results are doubtful; see the notes after them.", "structure": {"cell": {"a": 13.518, "b": 3.459, "c": 9.608, "beta": 96.92}, "sites": [["Si", "4i", 0.0934, 0, 0.3086], ["As", "4i", 0.4088, 0, 0.0438], ["S", "4i", 0.0616, 0, 0.7626], ["S", "4i", 0.1726, 0, 0.1316], ["S", "4i", 0.3669, 0, 0.5594]], "relaxed_in": "r²SCAN+rVV10", "starting_structure": "a calculated one from the Alexandria database"}, "values": {"has_imaginary_modes": true, "most_imaginary_frequency_cm-1": -108, "most_imaginary_at": "q = (1/2, 1/2, 0)", "highest_frequency_cm-1": 584, "optical_frequencies_at_gamma_cm-1": [-42, 63, 80, 98, 105, 117, 144, 147, 154, 174, 181, 181, 201, 219, 225, 251, 261, 275, 284, 381, 387, 418, 421, 486, 549, 551, 582], "frequencies_at_zone_boundary_cm-1": {"q = (1/2, 1/2, 0)": [-108, -10, 77, 105, 118, 125, 127, 137, 154, 167, 190, 203, 208, 213, 216, 219, 230, 236, 249, 261, 275, 288, 385, 389, 462, 477, 480, 483, 492, 530], "q = (1/2, 1/2, 1/2)": [-107, -16, 76, 105, 114, 125, 135, 142, 156, 171, 194, 201, 206, 211, 216, 217, 230, 241, 246, 261, 273, 290, 384, 390, 461, 477, 481, 483, 493, 528], "q = (1, 0, 0)": [-37, 16, 32, 48, 58, 79, 97, 108, 110, 143, 147, 148, 174, 183, 184, 201, 218, 225, 254, 265, 276, 287, 382, 387, 417, 422, 487, 554, 566, 568], "q = (1, 0, 1/2)": [-37, 27, 33, 44, 60, 80, 98, 110, 117, 137, 149, 151, 174, 178, 180, 200, 218, 225, 260, 268, 276, 290, 382, 388, 417, 422, 486, 551, 562, 574], "q = (0, 0, 1/2)": [-33, 30, 32, 39, 42, 80, 98, 111, 121, 137, 145, 147, 171, 180, 186, 200, 218, 226, 263, 268, 282, 287, 385, 386, 418, 421, 486, 548, 582, 584]}, "dispersion_cm-1": {"(ζ, 0, 0)": {"ζ = 0": [-42, 0, 0, 0, 63, 80, 98, 105, 117, 144, 147, 154, 174, 181, 181, 201, 219, 225, 261, 261, 275, 284, 382, 387, 418, 421, 486, 549, 561, 582], "ζ = 1/2*": [-39, 10, 20, 34, 59, 80, 97, 108, 114, 144, 147, 150, 174, 182, 182, 201, 218, 225, 257, 264, 276, 286, 381, 387, 417, 422, 487, 552, 561, 577], "ζ = 1": [-37, 16, 32, 48, 58, 79, 97, 108, 110, 143, 147, 148, 174, 183, 184, 201, 218, 225, 254, 265, 276, 287, 382, 387, 417, 422, 487, 554, 566, 568]}, "(0, ζ, 0)": {"ζ = 0": [0, 0, 0, 63, 80, 98, 105, 106, 117, 144, 147, 154, 174, 181, 201, 216, 225, 236, 251, 261, 275, 284, 381, 387, 421, 462, 486, 549, 551, 582], "ζ = 1/2*": [-108, -10, 75, 108, 119, 126, 127, 136, 154, 167, 190, 205, 205, 213, 216, 220, 230, 236, 249, 261, 275, 288, 385, 389, 462, 477, 480, 483, 492, 529], "ζ = 1": [-37, 16, 32, 48, 58, 79, 97, 108, 110, 143, 147, 148, 174, 183, 184, 201, 218, 225, 254, 265, 276, 287, 382, 387, 417, 422, 487, 554, 566, 568]}, "(0, 0, ζ)": {"ζ = 0": [-42, 0, 0, 0, 63, 80, 98, 105, 117, 144, 147, 154, 175, 181, 181, 201, 219, 225, 261, 268, 282, 284, 384, 387, 418, 421, 486, 551, 582, 583], "ζ = 1/4*": [-36, 14, 24, 26, 53, 80, 98, 112, 114, 142, 147, 149, 174, 181, 183, 200, 218, 226, 262, 268, 282, 286, 384, 387, 418, 421, 486, 550, 582, 583], "ζ = 1/2": [-33, 30, 32, 39, 42, 80, 98, 111, 121, 137, 145, 147, 171, 180, 186, 200, 218, 226, 263, 268, 282, 287, 385, 386, 418, 421, 486, 548, 582, 584]}}, "density_of_states": {"bin_width_cm-1": 40, "percent_of_modes": [3, 6, 9, 12, 13, 15, 11, 2, 0, 7, 2, 5, 7, 5, 1], "percent_imaginary": 2.9}, "mean_frequency_cm-1": null, "zero_point_energy_meV_per_atom": null, "vibrational_entropy_J_per_K_mol_atoms": null, "isochoric_heat_capacity_J_per_K_mol_atoms": null}, "ground_state": {"method": "r²SCAN+rVV10", "program": "our DFT code", "energy_above_hull_meV_per_atom": 97, "magnetic_order": "none"}, "notes_on_the_results": {"notes": ["There are imaginary modes at 6 of the 6 wavevectors that were calculated. The lowest calculated mode is 108i cm⁻¹ at q = (1/2, 1/2, 0). It has 97% of its kinetic energy on As, and moves the atoms mostly along c. As moves furthest. So the crystal would distort at 0 K, unless zero-point motion prevents it. Heat can make such a structure stable, which harmonic phonons can't show.", "The optical frequencies at Γ are without the shift of the longitudinal modes, which takes none above the highest.", "The sums over the modes don't count as values, since they need every mode to be real. With every imaginary mode, which is 2.9% of all, taken as a real one of the same size, the sums over the zone give a mean frequency of 248 cm⁻¹, a zero-point energy of 46.2 meV per atom, and at 298 K an entropy of 27.9 and a heat capacity of 21.6 J/(K·mol of atoms). The lowest gap in the spectrum runs from 290 to 375 cm⁻¹."]}, "run_times": {"this_property": ["Our DFT code, r²SCAN+rVV10 single point (10 atoms, 120 k-points): 19 s on 4 vCPUs (AMD EPYC).", "Our DFT code, r²SCAN+rVV10 single point, 82 runs: from 10 s (10 atoms, 120 k-points) to 32 s (20 atoms, 60 k-points) on 16 vCPUs (AMD EPYC), summing to 24 min.", "Our DFT code, r²SCAN DFPT permittivity and Born charges with their ground state (10 atoms, 80 k-points, further k-points of its own for the field's response): 25 s on 16 vCPUs (AMD EPYC).", "phonopy, phonon spectrum and thermal properties from given force constants (10 atoms): 3 s on 4 vCPUs (Intel Xeon).", "phonopy, phonon density of states from given force constants (10 atoms): 2 s on 4 vCPUs (Intel Xeon).", "phonopy, phonon dispersion from given force constants (10 atoms): 1 s on 4 vCPUs (Intel Xeon).", "Together these used 6.5 vCPU-hours."]}}